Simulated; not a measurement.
{"formula": "La6GeSe2S3", "space_group": "C2/m", "property": "plasma frequency and Fermi velocity", "method": {"name": "r²SCAN+rVV10", "program": "The DFT code and BoltzTraP2 26.3.1", "known_error": "In our tests on 28 metals, its plasma frequencies missed the measured ones by 13% in the median and were mostly too high, most of all in the magnets Fe and FeSn, at 1.7 and 2.6 times the measured."}, "notes": ["BoltzTraP2 interpolated the bands from 12178 irreducible k-points. The sums over the Fermi surface are at 300 K, without spin–orbit coupling. The plasma frequency is Drude's, unscreened. All electrons are taken to have one mean free path λ, which isn't calculated. Correlations that make electrons heavier are left out."], "structure": {"cell": {"a": 18.5, "b": 4.26, "c": 8.479, "beta": 103.05}, "sites": [["La", "4i", 0.1619, 0, 0.5907], ["La", "4i", 0.1661, 0, 0.0744], ["La", "4i", 0.4984, 0, 0.2498], ["Ge", "2a", 0, 0, 0], ["Se", "4i", 0.3309, 0, 0.6634], ["S", "2c", 0, 0, 0.5], ["S", "4i", 0.3328, 0, 0.1681]], "relaxed_in": "r²SCAN+rVV10", "starting_structure": "a calculated one from the Alexandria database"}, "values": {"plasma_frequency_eV": 3.07, "rms_fermi_velocity_1e5_m_per_s": 4.88, "resistivity_times_mean_free_path_1e-16_ohm_m2": 26.9, "lowest_plasma_frequency_eV": 2.59, "highest_plasma_frequency_eV": 3.29, "resistivity_times_mean_free_path_along_best_axis_1e-16_ohm_m2": 23.7, "resistivity_times_mean_free_path_along_worst_axis_1e-16_ohm_m2": 35.2}, "ground_state": {"method": "r²SCAN+rVV10", "program": "dft", "energy_above_hull_meV_per_atom": 17, "magnetic_order": "none"}, "notes_on_the_results": {"notes": ["The plasma frequency is 3.29 eV at 9° from c, 3.27 along b and 2.59 at 9° from the normal to the bc plane, with a root mean square of 3.07. On their own k-mesh, these sums have 0.41 states per eV and atom at the Fermi level.", "The resistivity times λ is 23.7 × 10⁻¹⁶ Ω m² at 9° from c, 24.4 along b and 35.2 at 9° from the normal to the bc plane, with a harmonic mean of 26.9."]}, "run_times": {"this_property": ["r²SCAN+rVV10 single point with band energies, 20 runs (12 atoms, 162 k-points): from 19 s (bands at 69 k-points) to 3.0 min (bands at 1,453 k-points) on 16 vCPUs, summing to 28 min.", "BoltzTraP2, band interpolation and Boltzmann transport, 4 runs (12 atoms, 6 bands): from 3 s (69 irreducible k-points) to 13 s (1,453 irreducible k-points) on 4 vCPUs (AMD EPYC), summing to 24 s.", "BoltzTraP2, band interpolation and Boltzmann transport, 2 runs (12 atoms, 6 bands): 45 s (4,483 irreducible k-points) and 7.0 min (12,178 irreducible k-points) on 32 vCPUs.", "Together these used 12 vCPU-hours."]}}